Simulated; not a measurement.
{"fragment": "CH2CHCHN(CH2)CH2", "formula": "C5H8N", "covered_by": "O*, 9 in the cell, or 7.8 a nm²", "face": "NiSi₂(111)", "about": "Part of a network of reactions for the thermal atomic layer deposition of NiSi2 on itself. The slab was cut from the crystal at rev-vdW-DF2's lattice (a = 5.437 Å), and is 10.9 Å thick, with its lowest 50% of atoms held and Si outermost. In rev-vdW-DF2 it had the lowest surface energy of 18 endings of 9 low-index faces that aren't polar, each in its smallest cell, at chemical potentials midway between those of the film's equilibria with its two neighbouring solids. In rev-vdW-DF2's tests of this slab with Cl, CO and an adatom, a finer k-mesh than the energies' moved an energy of adsorption by up to 0.02 eV (2.5%), a wider cell (where the site was the same) by 0.009 eV (1.1%), and more held layers by 0.01 eV (1.2%), where the percentages are of those energies' mean size.", "method": "Plane-wave PAW DFT in our DFT code. rev-vdW-DF2 made the structures and vibrations, from starts that learned potentials proposed, and r²SCAN+rVV10, optB88-vdW and RPBE are single points on those structures. optB88-vdW is close kin to rev-vdW-DF2, so their agreement shows little. RPBE has no dispersion, so it binds large fragments too weakly, to the slab and to each other. A star marks what is adsorbed. Energies are electronic, with no zero-point energy unless they say so. PET-MAD ran with D3 dispersion. The slab is Ni36Si72, with its lowest 54 atoms held, in a cell of 1.15 nm² by 27.5 Å, with a dipole correction. Its k-mesh is 2×2 shifted for structures and 3×3 shifted for energies, which are extrapolated from a Gaussian smearing of 0.2 eV. Each energy had a search for lower electronic states. rev-vdW-DF2's also tested for a magnet, and the other methods have spin only where it found one. In a bond or a structure the slab's atoms are marked (s) and the layer's (l), and z is from the slab's highest atom under the layer alone. Atoms count as bonded within 1.22 times the sum of their covalent radii plus 0.1 Å, and hollows of different stacking aren't told apart. Wavenumbers are with the slab held still, so by the reduced mass the stretch of a bond to one of its atoms is too low, by up to about half where that atom is much the lighter. The layer is held still too, so the stretch of a heavy atom's bond to one of its light atoms can be several times too low. The layer's copies are spectators, and whatever the equation names is added to them. Every structure has that same count, which stay whole on the slab but are arranged anew, and its energy is taken against the layer alone, as its own search arranged it, which needn't be the lowest way. What is added can squeeze the spectators into the rest of a small cell, which can cost more than on a wide face at this coverage. Only a metal atom that is added, bare or in a complex, may bond to spectators, and not if one of its ligands is their like. Any other bond to one counts as another species, and so as another step. Whether such a layer would form, or last at a process's temperature, isn't tested here.", "the_layer_alone_in_rev-vdW-DF2": {"copies_by_their_bonds": {"O to 1 Ni and 1 Si": 5, "O to 2 Si": 3, "O to 1 Ni and 2 Si": 1}, "copies_under_a_slab_atom": 1, "it_rebuilds_the_face": "It moves atoms of the slab by up to about 1.8 Å."}, "known_errors": ["Against 9 binding energies of H, O and small molecules on Ru, Rh and Ir, derived from measurements, the mean absolute error was 0.33 eV (29% of the mean size) in rev-vdW-DF2, 0.49 (43%) in r²SCAN+rVV10, 0.33 (29%) in optB88-vdW and 0.29 (25%) in RPBE. In rev-vdW-DF2, all of them were too strong. RPBE's error is mostly that of NH₃ and two alkanes, which it binds too weakly or not at all. In rev-vdW-DF2, 7 differences between them of over 0.2 eV (0.61 on average) were 25% off, and 100% had the right sign. So rev-vdW-DF2 missed our pass mark (0.2 eV and 25%, with differences under 50% off and 85% right in sign). Trends between faces are barely tested. No measured case had a halogen, a precursor or a large ligand, or was on Mo or a compound.", "That check is of clean faces. Among spectators only two values were checked, water's binding among O on Ru and CO's barrier to burning among O on Rh (with 0.44 of a layer, against the measured 0.5), and the mean absolute error was 0.18 eV (20% of the mean size) in rev-vdW-DF2, 0.33 (37%) in r²SCAN+rVV10, 0.18 (21%) in optB88-vdW and 0.27 (30%) in RPBE. These are too few for a pass.", "A lower arrangement may exist. A fragment that is no step's reactant has seldom had such a start.", "Of 161 random states and tops on covered faces, a search twice as long from another seed found one lower by over 0.1 eV for 29 (18%), by 1.12 eV at most, and only a higher one for 25. It found one for 1 of the 2 that had none.", "In 14 random cases with no spin in the narrower cells, VASP's r²SCAN+rVV10 gave the saddles' heights over their two ends within 0.008 eV of this program's on average (1.0% of their mean size), and 0.04 eV at worst."], "search": "The learned potential PET-MAD relaxed 121 starts, and then 160 changes to the lowest. Some were set aside, as one of the slab's atoms left its site (41 starts); it bonded to a spectator (11 starts); it broke up (3 starts). Another learned potential relaxed the lowest again. DFT relaxed 2 of the proposed structures.", "reaction": "5 CH4(g) + NH3(g) → CH2CHCHN(CH2)CH2* + 7.5 H2(g)", "its_energy_eV": {"clean": {"rev-vdW-DF2": 4.94, "r²SCAN+rVV10": 5.46, "optB88-vdW": 4.83, "RPBE": 6.97}}, "in_rev-vdW-DF2": {"bonded": "C to 1 Si (×4)", "bonded_on_the_clean_face": "C to 1 Si (×3)", "bonds_to_the_slab_Å": {"C1–Si(s)": [1.92], "C4–Si(s)": [2.05], "C9–Si(s)": [1.96], "C12–Si(s)": [2.01]}, "own_bonds_Å": {"C1–C4": 1.54, "C4–C6": 1.44, "C6–N8": 1.32, "N8–C9": 1.47, "N8–C12": 1.46}, "bader_charge_e": -1.65, "bader_charges_e": {"C1": -0.65, "C4": -0.42, "C6": 0.5, "N8": -1.11, "C9": -0.28, "C12": -0.23}, "work_function_eV": {"the_layer_alone": 5.93, "with_it": 4.84}, "to_the_nearest_spectators_Å": ["H13–O(l) 2.43", "H10–O(l) 2.70", "H5–O(l) 2.71"], "structure_Å": "C1 0.00 0.00 1.22; H2 -0.23 0.19 2.29; H3 1.08 -0.22 1.20; C4 -0.68 -1.32 0.81; H5 -0.06 -2.16 1.15; C6 -2.06 -1.68 1.03; H7 -2.25 -2.77 1.09; N8 -3.16 -0.95 1.00; C9 -4.41 -1.68 0.76; H10 -5.27 -1.03 0.96; H11 -4.45 -2.55 1.43; C12 -3.15 0.51 0.84; H13 -2.41 0.95 1.52; H14 -4.14 0.89 1.12; Si(s) 0.02 1.76 0.45; Si(s) -0.72 -1.81 -1.17; Si(s) -4.50 -2.34 -1.09; Si(s) -2.81 1.15 -1.03; O(l) -0.89 2.84 1.42; O(l) -7.71 -0.45 -0.04; O(l) 0.51 -4.48 -0.15"}, "doubts": ["Some of these results are doubtful; see the notes after them."], "notes_on_the_results": {"doubts": ["CH2CHCHN(CH2)CH2*, with the layer, moves an atom of the slab by about 2.16 Å, so it doesn't simply lie on the face as that was cut.", "In rev-vdW-DF2 1 of 2 starts of CH2CHCHN(CH2)CH2* didn't stay as they were. The lowest of those moved an atom of the surface by 2.4 Å, 0.50 eV below the given state, which may be short-lived."]}, "run_times": ["a search for a fragment's layers with the learned potential PET-MAD (126 atoms): 10,019 s on 16 vCPUs (AMD EPYC).", "anneals by molecular dynamics, and relaxations with a learned potential, and not DFT (117 atoms): 36 s on one shared H100.", "relaxations with a learned potential, and not DFT, 2 runs (117 to 131 atoms): 1 s each on one shared H100.", "rev-vdW-DF2 relaxation of a slab in our DFT code, 7 runs (117 to 131 atoms): 93 to 1,230 s each on 16 vCPUs (AMD EPYC, Intel Xeon).", "rev-vdW-DF2 single point on a slab in our DFT code, with a search for lower electronic states, 5 runs (117 to 131 atoms): 34 to 900 s each on 16 vCPUs (AMD EPYC, Intel Xeon).", "a search for a fragment's poses with the learned potential PET-MAD (122 atoms): 702 s on 16 vCPUs (AMD EPYC).", "a search for a fragment's poses among spectators with the learned potential PET-MAD (131 atoms): 2,109 s on 16 vCPUs (AMD EPYC).", "r²SCAN+rVV10 single point on a slab in our DFT code, with a search for lower electronic states, 3 runs (117 to 131 atoms): 268 to 603 s each on 16 vCPUs (AMD EPYC, Intel Xeon).", "optB88-vdW single point on a slab in our DFT code, with a search for lower electronic states, 3 runs (117 to 131 atoms): 87 to 108 s each on 16 vCPUs (AMD EPYC, Intel Xeon).", "RPBE single point on a slab in our DFT code, with a search for lower electronic states, 3 runs (117 to 131 atoms): 55 to 73 s each on 16 vCPUs (AMD EPYC).", "rev-vdW-DF2 force constants of an adsorbate by finite differences in our DFT code, 3 runs (131 atoms): 527 to 591 s each on 16 vCPUs (AMD EPYC)."]}